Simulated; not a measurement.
{"stack_from_the_bottom_up": "MoSi2(110) | 7 atomic planes of N-terminated TiN(111) | MoSi2(110)", "subject": "The electrical resistance and the adhesion of a thin crystalline layer between two conductors, as at the floor of a via in a chip's wiring.", "series": ["Conductors on both sides of 7 atomic planes of N-terminated TiN(111) (what changes is the conductor, and with it the match of the lattices)", "Films of N-terminated TiN(111) between two crystals of MoSi2(110) (what changes is the film's thickness)", "Liners between two crystals of MoSi2(110) (what changes is the liner, which is one sheet, a film of about 1 nm, or a few such films)"], "method": {"structure": "Plane-wave PAW r²SCAN in our DFT code, at 0 K, with a smooth cutoff centred on 510 eV and no spin–orbit coupling. The slab has 139 atoms and 53 Å², with vacuum beyond it and a dipole correction. Its crystals share one plane lattice, at which each bulk was relaxed along the normal. Each lead's outer planes keep that bulk's spacing, and the upper ones move as one block. The rest was relaxed with 16 k-points in the plane and 0.2 eV of Gaussian smearing, without spin.", "search": "The learned potentials PET-MAD-XS and PET-MAD proposed forms, in 360 relaxations and short anneals. Those varied each crystal's translation and twin, and the number of each lead's atoms at its face (by whole formula units), which come from or go to its bulk. 2 of 2 independent searches ended within 0.01 J/m² of PET-MAD's lowest. r²SCAN relaxed 2 forms, and the lowest that kept both leads' crystals whole is given. The faces, their terminations and orientation, and the repeat were chosen, and not searched. The interfaces were kept sharp, so mixing and reaction weren't tried.", "resistance": "Landauer transmission at zero bias between two semi-infinite perfect crystals, from plane-wave PAW DFT in our DFT code, in r²SCAN, PBEsol and LAK (the meta-GGA of Lebeda, Aschebrock and Kümmel), all on one structure. The junction's potential comes from a slab of 229 atoms, with about 15 Å or more of each crystal, k-points that span 38 Å or more, a Gaussian smearing of 0.1 eV and no search for lower electronic states. Each crystal's potential comes from a bulk run of its own. The plane waves fade out smoothly around 510 eV in r²SCAN, 480 eV in PBEsol and 570 eV in LAK. The conductance per area, G, is averaged over the electrons' energies at 300 K, with the atoms at rest, and is summed over 1,354 inequivalent k-points in r²SCAN, which the program refined. With G₁ and G₂ the perfect crystals' ballistic conductances, the specific resistance is 1/G − (1/G₁ + 1/G₂)/2, a formula that takes the arriving electrons' directions to be randomised. 1 fΩ m² is 10⁻¹⁵ Ω m².", "adhesion": "The work of adhesion parts two materials. A bare lead is left with a perfect, pure face, for which any atoms come from or go to its bulk, and a film stays on its other side. The stack has the same layers from both ends, so only its upper side was parted. Each half keeps the stack's plane lattice, and was shaken and relaxed by r²SCAN, with no search for reconstructions. The energies are single points with 36 k-points and 0.15 eV of smearing, extrapolated to none, each with a search for lower electronic states, which tries other magnetic orders in r²SCAN only. PBEsol and RPBE use r²SCAN's structures, scaled evenly to their own mean volume of the two leads."}, "checks_and_errors": {"resistance": "This method missed its lab check. On sharp joins of 27 pairs of elemental metals, the main method differed from the resistances measured in cold, mostly sputtered multilayers by a factor of 1.8 on average, with 16 too high, and several off by over threefold. A magnet counted by a quarter of the sum of its two spins' resistances. Without the 4 pairs that mix most in those samples the mean factor was 1.6. Where two pairs' measurements differ by over 75%, it ordered them rightly 83% of the time. Through a layer of h-BN it was many orders of magnitude under the one measurement, whose transferred sheet may not have been in clean contact. We found no usable measurement for a conducting liner, a residue or a compound's join. As a second code, SIESTA with TBtrans repeated 88 of our smaller junctions in PBEsol, on the same structures and by the same formula. Of those, 53 had a liner or residue, and 81 were drawn at random. It gave no result on 2 more. It hadn't finished 2 more. Our DFT code's whole resistance differed from SIESTA's by a median 1.9%, and by at most 17%.", "adhesion": "Works of adhesion missed our lab check, on 12 similar pairs, nearly all with Cu. Clean cells at 0 K differed from the measurements, most of which were made hot, by 99% of their size on average (10 too high).", "our_tests_of_these_stacks": "In 12 stacks, longer leads with refined k-points moved the resistance by under 4%, but by 9% through graphene. In eight, denser k-points moved the work by under 1%. Relaxing 4 Å more of each lead moved the work by up to 3%, and the resistance by up to 4% in six joins and by 5, 9 and 21% through three crystalline films. In 11 such stacks drawn at random, a search of twice the effort from another seed found a form over 0.01 J/m² lower once, by 0.08 J/m². The match matters more: Mo(001) | TiN(001) | Mo(001) had about three times the resistance and twice the adhesion with Mo[100] along TiN[110], atom for atom, as with their cube axes aligned, at 8:9 cells. ", "limits": "The film has no vacancies or grain boundaries, and its atoms are at rest, so it lacks a real film's own resistivity, and its resistance needn't rise with its thickness. A real liner is often amorphous, off its formula or oxidised. A small repeat has no widely spaced misfit dislocations, and fixes the crystals' orientation and strain."}, "layers_in_r²SCAN": {"lower MoSi2": {"crystal": "C11b", "surface_cells": 3, "principal_strains_in_the_plane_percent": [0.4, 0.3], "strain_along_the_normal_percent": -0.1}, "TiN": {"crystal": "rock salt", "surface_cells": 7, "principal_strains_in_the_plane_percent": [-0.6, -0.8], "height_from_its_lowest_atom_to_its_highest_A": 7.39, "mean_and_largest_distance_of_an_atom_from_its_crystal's_site_A": [0.05, 0.27], "least_angle_between_its_closest_rows_of_metal_or_Si_atoms_and_those_of_the_crystal_below_deg": 19}, "upper MoSi2": {"crystal": "C11b", "surface_cells": 3, "principal_strains_in_the_plane_percent": [0.4, 0.3], "strain_along_the_normal_percent": -0.1, "least_angle_between_its_closest_rows_of_metal_or_Si_atoms_and_those_of_the_crystal_below_deg": 19}, "atoms_added_to_the_lower_and_the_upper_lead's_perfect_face": [0, 0]}, "resistance": {"by_method": {"r²SCAN": {"specific_resistance_fOhm_m2": 13.8, "conductance_per_fOhm_m2": 0.04425, "perfect_crystal's_ballistic_conductance_per_fOhm_m2": 0.114, "percent_of_channels_reflected": 61.2, "program's_estimate_of_the_k_sum's_error_in_the_conductance_percent": 1.0}, "PBEsol": {"specific_resistance_fOhm_m2": 11.4, "conductance_per_fOhm_m2": 0.05108, "perfect_crystal's_ballistic_conductance_per_fOhm_m2": 0.122, "percent_of_channels_reflected": 58.1, "program's_estimate_of_the_k_sum's_error_in_the_conductance_percent": 1.0}, "LAK": {"specific_resistance_fOhm_m2": 16.7, "conductance_per_fOhm_m2": 0.03818, "perfect_crystal's_ballistic_conductance_per_fOhm_m2": 0.105, "percent_of_channels_reflected": 63.7, "program's_estimate_of_the_k_sum's_error_in_the_conductance_percent": 1.0}}, "range_across_methods_as_percent_of_their_mean": 37.9, "what_it_adds_to_a_via_of_10_by_10_nm_in_r²SCAN_ohm": 138}, "adhesion": {"TiN | upper MoSi2": {"work_of_adhesion_J_m2": {"r²SCAN": 2.42, "PBEsol": 3.13, "RPBE": 1.82}, "work_functions_of_the_parted_faces_in_r²SCAN_eV": {"lower half": 6.99, "upper half": 4.13}}}, "with_copper_for_comparison": {"Cu(111) | 7 atomic planes of N-terminated TiN(111) | Cu(111)": {"specific_resistance_fOhm_m2": {"r²SCAN": 2.62, "PBEsol": 2.2, "LAK": 2.89}, "work_of_adhesion_J_m2": {"r²SCAN": 1.85, "PBEsol": 2.19, "RPBE": 0.94}}}, "bonds_and_charges_in_r²SCAN": {"lower MoSi2 | TiN": {"spacing_of_the_two_first_layers_A": 1.66, "their_ranges_of_heights_A": [0.39, 0.28], "pairs_of_the_two_materials": {"Si-N": {"shortest_A": 1.82, "within_2.18_A": {"per_nm2": 11.2, "mean_A": 1.84}}, "Si-Ti": {"shortest_A": 2.97, "within_3.07_A": {"per_nm2": 11.2, "mean_A": 3.01}}, "Mo-N": {"shortest_A": 2.11, "within_2.59_A": {"per_nm2": 13.1, "mean_A": 2.26}}, "Mo-Ti": {"shortest_A": 2.8, "within_3.48_A": {"per_nm2": 9.3, "mean_A": 3.16}}}, "atoms_at_the_interface": {"lower MoSi2": {"Si": {"atoms": 6, "mean_bader_charge_e": 0.67}, "Mo": {"atoms": 3, "mean_bader_charge_e": 0.55}}, "TiN": {"N": {"atoms": 7, "mean_bader_charge_e": -1.81}}}}, "TiN | upper MoSi2": {"spacing_of_the_two_first_layers_A": 1.66, "their_ranges_of_heights_A": [0.28, 0.39], "pairs_of_the_two_materials": {"N-Si": {"shortest_A": 1.82, "within_2.18_A": {"per_nm2": 11.2, "mean_A": 1.84}}, "N-Mo": {"shortest_A": 2.11, "within_2.59_A": {"per_nm2": 13.1, "mean_A": 2.26}}, "Ti-Si": {"shortest_A": 2.97, "within_3.07_A": {"per_nm2": 11.2, "mean_A": 3.01}}, "Ti-Mo": {"shortest_A": 2.8, "within_3.48_A": {"per_nm2": 9.3, "mean_A": 3.16}}}, "atoms_at_the_interface": {"TiN": {"N": {"atoms": 7, "mean_bader_charge_e": -1.81}}, "upper MoSi2": {"Mo": {"atoms": 3, "mean_bader_charge_e": 0.55}, "Si": {"atoms": 6, "mean_bader_charge_e": 0.67}}}}, "the leads' deeper relaxed planes": {"lower MoSi2": {"Si": {"atoms": 12, "mean_bader_charge_e": -0.08}, "Mo": {"atoms": 6, "mean_bader_charge_e": 0.18}}, "upper MoSi2": {"Mo": {"atoms": 6, "mean_bader_charge_e": 0.17}, "Si": {"atoms": 12, "mean_bader_charge_e": -0.08}}}, "net_bader_charge_e_per_nm2": {"lower MoSi2": 10.7, "TiN": -21.4, "upper MoSi2": 10.7}}, "notes": ["In r²SCAN, PBEsol and LAK: a crystal has few channels. "], "structure": {"about": "The relaxed slab. Its first 18 atoms and its next 18 are perfect crystal, which the lower and the upper lead continue.", "cell_A": [[7.8514, 0.0, 0.0], [-3.9257, 6.8136, 0.0], [0.0, 0.0, 42.0]], "atoms_A": [["Si", -1.292, 2.271, 8.761], ["Si", 2.634, 0.0, 8.761], ["Si", 2.634, 4.542, 8.761], ["Si", 5.218, 4.542, 8.761], ["Si", 1.292, 2.271, 8.761], ["Si", 5.218, 0.0, 8.761], ["Mo", 3.926, 2.271, 8.761], ["Mo", 0.0, 0.0, 8.761], ["Mo", 0.0, 4.542, 8.761], ["Si", -1.292, 4.542, 6.5], ["Si", 2.634, 2.271, 6.5], ["Si", 6.559, 0.0, 6.5], ["Si", 1.292, 0.0, 6.5], ["Si", 1.292, 4.542, 6.5], ["Si", 5.218, 2.271, 6.5], ["Mo", 3.926, 4.542, 6.5], ["Mo", 0.0, 2.271, 6.5], ["Mo", 3.926, 0.0, 6.5], ["Mo", 2.26, 6.478, 32.908], ["Mo", -1.666, 4.206, 32.908], ["Mo", 2.26, 1.935, 32.908], ["Si", -0.374, 1.935, 32.908], ["Si", -0.374, 6.478, 32.908], ["Si", 3.552, 4.206, 32.908], ["Si", -2.958, 6.478, 32.908], ["Si", 0.968, 4.206, 32.908], ["Si", 4.893, 1.935, 32.908], ["Mo", 2.26, 4.206, 35.169], ["Mo", 6.185, 1.935, 35.169], ["Mo", -1.666, 6.478, 35.169], ["Si", 3.552, 6.478, 35.169], ["Si", -0.374, 4.206, 35.169], ["Si", 3.552, 1.935, 35.169], ["Si", 4.893, 4.206, 35.169], ["Si", 0.968, 1.935, 35.169], ["Si", 0.968, 6.478, 35.169], ["Si", 2.718, 2.273, 15.535], ["Si", 2.527, 6.684, 15.539], ["Si", -1.394, 4.648, 15.574], ["Si", 1.208, 4.534, 15.543], ["Si", 5.313, 2.18, 15.578], ["Si", 1.389, 0.115, 15.547], ["Mo", -0.031, 2.307, 15.699], ["Mo", 3.928, -0.005, 15.314], ["Mo", 3.947, 4.51, 15.635], ["Si", 2.632, 4.535, 13.283], ["Si", -1.28, 2.275, 13.326], ["Si", 2.616, 0.006, 13.22], ["Si", 1.311, 6.806, 13.216], ["Si", 5.212, 4.541, 13.314], ["Si", 1.289, 2.282, 13.291], ["Mo", -0.003, 4.515, 13.26], ["Mo", 3.928, 2.301, 13.267], ["Mo", 0.0, 0.003, 13.331], ["Si", 6.567, 0.002, 11.015], ["Si", -1.296, 4.538, 11.022], ["Si", 2.637, 2.274, 11.027], ["Si", 5.222, 2.275, 11.024], ["Si", 1.285, -0.001, 11.015], ["Si", 1.288, 4.538, 11.024], ["Mo", 3.926, 0.0, 11.012], ["Mo", 3.926, 4.555, 11.022], ["Mo", 0.0, 2.257, 11.024], ["N", -0.009, 6.801, 17.422], ["N", 1.052, 0.893, 17.157], ["N", 6.15, 2.028, 17.223], ["N", 3.319, 2.93, 17.144], ["N", 0.65, 3.884, 17.176], ["N", -2.232, 4.795, 17.204], ["N", 2.888, 5.879, 17.138], ["Ti", 1.138, 5.532, 18.382], ["Ti", -1.653, 6.455, 18.39], ["Ti", 7.275, 0.658, 18.37], ["Ti", 4.457, 1.594, 18.357], ["Ti", 1.718, 2.571, 18.383], ["Ti", -1.082, 3.584, 18.364], ["Ti", 3.926, 4.54, 18.438], ["N", 5.618, 0.32, 19.602], ["N", 2.819, 1.296, 19.615], ["N", 0.008, 2.26, 19.576], ["N", 5.068, 3.24, 19.599], ["N", 2.247, 4.206, 19.588], ["N", -0.56, 5.181, 19.621], ["N", -3.357, 6.169, 19.606], ["Ti", 2.815, 5.811, 20.83], ["Ti", 3.935, -0.003, 20.825], ["Ti", 1.13, 0.968, 20.835], ["Ti", 6.176, 1.938, 20.844], ["Ti", 3.37, 2.938, 20.839], ["Ti", 0.592, 3.887, 20.791], ["Ti", -2.259, 4.862, 20.878], ["N", 7.291, 0.639, 22.054], ["N", 4.492, 1.615, 22.067], ["N", 1.691, 2.58, 22.064], ["N", -1.106, 3.568, 22.048], ["N", 3.937, 4.543, 22.081], ["N", 1.117, 5.509, 22.07], ["N", -1.674, 6.489, 22.094], ["Ti", -3.385, 6.178, 23.286], ["Ti", 5.654, 0.341, 23.312], ["Ti", 2.835, 1.278, 23.3], ["Ti", -0.014, 2.294, 23.279], ["Ti", 5.047, 3.216, 23.287], ["Ti", 2.259, 4.208, 23.231], ["Ti", -0.584, 5.164, 23.305], ["N", 1.207, 1.042, 24.512], ["N", 6.194, 1.948, 24.247], ["N", 3.297, 2.87, 24.531], ["N", 0.565, 3.954, 24.465], ["N", -2.317, 4.865, 24.493], ["N", 2.866, 5.819, 24.525], ["N", 0.035, 6.721, 24.446], ["Mo", -1.635, 6.442, 25.97], ["Mo", 2.238, 4.238, 26.034], ["Mo", 6.183, 1.941, 26.355], ["Si", 3.658, 2.065, 26.13], ["Si", 3.467, 6.476, 26.134], ["Si", -0.273, 4.101, 26.095], ["Si", 0.872, 6.569, 26.091], ["Si", 4.977, 4.214, 26.126], ["Si", 0.87, 1.82, 26.122], ["Mo", -1.663, 4.234, 28.409], ["Mo", 2.26, 1.933, 28.338], ["Mo", 2.257, 6.448, 28.402], ["Si", -0.387, 6.473, 28.343], ["Si", 3.553, 4.214, 28.386], ["Si", -0.357, 1.929, 28.449], ["Si", 0.973, 4.207, 28.355], ["Si", 4.874, 1.942, 28.452], ["Si", -2.955, 6.467, 28.378], ["Mo", 6.185, 1.935, 30.657], ["Mo", -1.666, 6.492, 30.645], ["Mo", 2.259, 4.194, 30.647], ["Si", -0.37, 4.211, 30.647], ["Si", 3.544, 1.934, 30.654], ["Si", 3.549, 6.474, 30.642], ["Si", 0.974, 1.936, 30.653], ["Si", 0.963, 6.474, 30.645], ["Si", 4.897, 4.211, 30.645]]}, "run_times": ["r²SCAN relaxation of a bulk crystal, in our DFT code (3 atoms): 16 s on 16 vCPUs (AMD EPYC).", "r²SCAN relaxation of a bulk crystal, in our DFT code (2 atoms): 5 s on 8 vCPUs (AMD EPYC).", "r²SCAN relaxation of the bulk crystals on their common plane lattice, in our DFT code (2 atoms): 104 s on 16 vCPUs (AMD EPYC).", "search for the stack's forms with the learned potentials PET-MAD-XS and PET-MAD, 2 runs (139 atoms): 728 to 869 s each on 16 vCPUs (AMD EPYC).", "r²SCAN relaxation of the stack, in our DFT code, 2 runs (139 atoms): 29 s each on one H200.", "r²SCAN single point, in our DFT code (139 atoms): 55 s on one H200.", "r²SCAN relaxation of one of the parted halves, in our DFT code, 2 runs (45 to 94 atoms): 9 to 15 s each on one H200.", "r²SCAN single point, in our DFT code, 2 runs (45 to 94 atoms): 473 to 1,378 s each on 16 vCPUs (AMD EPYC).", "PBEsol relaxation of a bulk crystal, in our DFT code (3 atoms): 18 s on 16 vCPUs (AMD EPYC).", "PBEsol single point, in our DFT code, 3 runs (45 to 139 atoms): 16 to 29 s each on one H200.", "RPBE relaxation of a bulk crystal, in our DFT code (3 atoms): 26 s on 16 vCPUs (AMD EPYC).", "RPBE single point, in our DFT code, 3 runs (45 to 139 atoms): 15 to 31 s each on one H200.", "r²SCAN transmission in our DFT code, 2 runs (229 atoms): 73 to 410 s each on one H200.", "PBEsol transmission in our DFT code, 2 runs (229 atoms): 63 to 355 s each on one H200.", "LAK transmission in our DFT code, 2 runs (229 atoms): 97 to 536 s each on one H100."]}